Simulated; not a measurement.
{"formula": "Ag3PO4", "space_group": "P-43n", "property": "relaxed structure and ground state", "method": {"name": "BLYP", "program": "dft", "in_general": "The crystal is relaxed with density functional theory in a plane-wave PAW code, using BLYP, a GGA functional, with spin. DFT starts from a learned potential's guess (PET-MAD or PET-OMat) where that lies near the starting structure, and from the starting structure too where the guess goes far. A few collinear magnetic orders are tried wherever a moment survives, and the relaxation keeps the starting symmetry unless such an order lowers it. All this is at 0 K, for perfectly ordered crystals, without zero-point energy, spin–orbit coupling, a Hubbard U or long-range dispersion forces."}, "structure": {"cell": {"a": 6.204}, "sites": [["Ag", "6c", 0.25, 0.5, 0], ["P", "2a", 0, 0, 0], ["O", "8e", 0.1464, 0.1464, 0.1464]], "relaxed_in": "BLYP", "starting_structure": "a measured one from the Crystallography Open Database", "before_relaxation": {"space_group": "P-43n", "cell": {"a": 6.026}, "sites": [["Ag", "6c", 0.25, 0.5, 0], ["P", "2a", 0, 0, 0], ["O", "8e", 0.1486, 0.1486, 0.1486]]}}, "values": {"volume_Å3_per_atom": 14.93, "density_g_per_cm3": 5.82, "formation_energy_eV_per_atom": -1.11, "band_gap_eV": 0.23, "least_direct_gap_eV": 0.35, "magnetic_order": "none"}, "measured": ["Measured at an unlisted temperature: a = 6.026 Å (Masse et al., Zeitschrift für Kristallographie 144, 76, 1976; COD 1007043). The relaxed volume is 9.1% larger. In the measured cell, the relaxed fractional coordinates put every atom within 0.03 Å of its measured place."], "notes_on_the_results": {"notes": ["Relaxed Ag₃PO₄: space group P-43n, 16 atoms in the primitive cell, 14.93 Å³ per atom, 5.82 g/cm³", "Neighbours: Ag has 4 O at 2.46 Å and 2 Ag at 3.10 Å [AgO₄, with angles of 94 and 150°]. P has 4 O at 1.57 Å. O has 1 P at 1.57 Å and 3 Ag at 2.46 Å.", "Formation energy: −1.110 eV per atom, from fcc Ag (space group Fm-3m), black P (space group Cmce; measured enthalpies usually start from red P or else from white P, which lies higher) and O₂ molecules.", "Magnetism: no moments. No lower state came from starting with parallel or opposed spins.", "Band gap (BLYP): 0.23 eV, indirect, from M to Γ. The least direct gap is 0.35 eV, at Γ."]}, "run_times": {"this_calculation": ["BLYP single point, 5 runs (16 atoms): from 7 s (54 k-points, light settings) to 15 s (256 k-points) on 4 vCPUs (Intel Xeon), summing to 58 s.", "BLYP relaxation (16 atoms, 5×5×5 k-mesh, 5 steps): 18 s on 4 vCPUs (Intel Xeon).", "BLYP single point with band energies, 3 runs (16 atoms, 5×5×5 k-mesh): from 10 s (bands at 6 k-points) to 23 s (bands at 36 k-points) on 4 vCPUs (Intel Xeon), summing to 55 s.", "Together these used 8.7 vCPU-minutes."]}}